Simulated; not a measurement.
{"formula": "BaAg2GeTe4", "space_group": "I222", "property": "band gap", "method": {"name": "HSE06, without phonons or spin–orbit coupling, but for the values that name the coupling", "program": "dft", "known_error": "In our tests HSE06 closed several narrow gaps, of up to 0.3 eV, and an optical one of 0.75 eV. A zero can also be false where the real crystal has a lower symmetry."}, "notes": ["The calculation keeps the crystal's symmetry, so it could miss a gap that needs orbitals or charges to order, or atoms to pair.", "The change that spin–orbit coupling makes to the gap is from HSE06 made self-consistent with it.", "A gap that the coupling opens usually lies between inverted bands.", "The remaining notes are on the crystal's structure and ground state.", "r²SCAN+rVV10 puts Cu's and Ag's filled d levels too high, so such a compound's gap is typically 0.6 to 1.1 eV too narrow, and can close."], "values": {"band_gap_eV": 0.0, "band_gap_with_spin_orbit_eV": 0.06}, "structure": {"cell": {"a": 7.521, "b": 7.813, "c": 8.703}, "sites": [["Ag", "4i", 0, 0, 0.3278], ["Ba", "2b", 0.5, 0, 0], ["Ge", "2d", 0, 0.5, 0], ["Te", "8k", 0.1993, 0.3043, 0.1678]], "relaxed_in": "r²SCAN+rVV10", "starting_structure": "a calculated one, made by putting other elements into a structure from the Materials Project or the Crystallography Open Database and relaxing it with the learned potential PET-OMat"}, "ground_state": {"method": "r²SCAN+rVV10", "program": "dft", "energy_above_hull_meV_per_atom": 18, "band_gap_eV": 0.0, "band_gap_with_spin_orbit_eV": 0.0, "magnetic_order": "none"}, "notes_on_the_results": {"notes": ["The bands touch, cross or nearly do, so any gap is under 0.05 eV.", "The band edges aren't followed once the gap has closed, so how far the bands overlap or have crossed is unknown."]}, "run_times": {"this_property": ["HSE06 single point with band energies, 3 runs (8 atoms, 4×4×4 k-mesh): from 40 s (bands at 7 k-points) to 3.1 min (bands at 15 k-points) on 16 vCPUs, summing to 4.9 min.", "HSE06 single point (8 atoms, 4×4×4 k-mesh): 41 s on 16 vCPUs (AMD EPYC).", "HSE06+SOC single point with band energies, 4 runs (8 atoms, 4×4×4 k-mesh): from 6.0 min to 6.9 min (both of those: bands at 15 k-points) on 32 vCPUs, summing to 26 min.", "Together these used 15 vCPU-hours."]}}